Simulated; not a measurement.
{"formula": "NiRh2S4", "space_group": "Fd-3m", "property": "plasma frequency and Fermi velocity", "method": {"name": "r²SCAN", "program": "The DFT code and BoltzTraP2 26.3.1", "known_error": "In our tests on 28 metals, its plasma frequencies missed the measured ones by 13% in the median and were mostly too high, most of all in the magnets Fe and FeSn, at 1.7 and 2.6 times the measured."}, "notes": ["BoltzTraP2 interpolated the bands from 396 irreducible k-points. The sums over the Fermi surface are at 300 K, without spin–orbit coupling. The plasma frequency is Drude's, unscreened. All electrons are taken to have one mean free path λ, which isn't calculated. Correlations that make electrons heavier are left out.", "These are the figures of the magnetic order that is given, and can change much with that order.", "The remaining notes are on the crystal's structure and ground state.", "Without a U, r²SCAN can turn an insulating sulfide or selenide with moments into a metal, as r²SCAN did GaV₄S₈ in our tests, though most such metals had no gap in HSE06 either."], "caution": "The crystal's structure or ground state is in some doubt; see the notes after the results.", "structure": {"origin_choice": 2, "cell": {"a": 9.682}, "sites": [["Ni", "8a", 0.125, 0.125, 0.125], ["Rh", "16d", 0.5, 0.5, 0.5], ["S", "32e", 0.2554, 0.2554, 0.2554]], "relaxed_in": "r²SCAN", "starting_structure": "a calculated one from the Materials Project"}, "values": {"plasma_frequency_eV": 2.12, "rms_fermi_velocity_1e5_m_per_s": 2.41, "resistivity_times_mean_free_path_1e-16_ohm_m2": 29.3}, "ground_state": {"method": "r²SCAN", "program": "dft", "energy_above_hull_meV_per_atom": 0, "magnetic_order": "antiferromagnetic"}, "notes_on_the_results": {"notes": ["The remaining notes are on the crystal's structure and ground state.", "Only some starts reach its moments, and DFT often gives such a metal moments that the real one lacks, so this one's may not be real."]}, "run_times": {"this_property": ["r²SCAN single point with band energies, 11 runs (28 atoms, 256 k-points, spin-polarised): from 44 s (bands at 28 k-points) to 1.7 min (bands at 160 k-points) on 16 vCPUs (AMD EPYC), summing to 15 min.", "BoltzTraP2, band interpolation and Boltzmann transport, 4 runs (28 atoms, 22 bands): from 3 s (28 irreducible k-points) to 5 s (396 irreducible k-points) on 4 vCPUs (AMD EPYC), summing to 17 s.", "Together these used 4.1 vCPU-hours."]}}